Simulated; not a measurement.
{"formula": "Ba3CoScO6", "space_group": "R-3c", "property": "lattice thermal conductivity", "of": {"temperature_K": 600}, "method": {"name": "the phonons' Boltzmann equation with three-phonon, four-phonon and isotope scattering, and wave-like tunnelling between branches, on forces from r²SCAN+U", "program": "The DFT code, phono3py 4.13 and FourPhonon 1.3, with our own scripts for the force constants", "known_error": "In our test of r²SCAN near 300 K on 44 crystals that are bonded in three dimensions, it lay typically 13% above single crystals' measured values and 50% above polycrystals', and one in ten was off by a factor of 2."}, "notes": ["The crystal is taken as perfectly ordered, and any mixing of its elements on one kind of site, as in a solid solution, would usually lower the conductivity, and greatly if their masses differ widely.", "The conductivity is a mean over directions, for the perfect lattice as it is at 0 K, whether or not that survives to this temperature.", "The force constants were fitted to the forces in 64 randomly displaced supercells, with Born charges found by perturbation theory with r²SCAN+U.", "The strongest bonds set the cubic forces' share, which says little of a loosely held atom.", "The carriers' medians are weighted by the heat that each mode carries, and that of the free path needn't be the product of the other two. These medians follow whichever modes still carry the heat, so more scattering can raise them.", "The carriers' speed along a direction is only its part that way, and the figures that name no direction are of the mean.", "Branches are counted from the lowest at each wavevector.", "The phonons' mesh has 375 wavevectors, and a listed mode's share of the heat is that of all its equivalent wavevectors together. The modes nearest Γ also stand for the longer waves that the mesh misses, so their shares, and those of the lowest frequencies, depend on the mesh.", "Tunnelling between branches is in the conductivity, and is left out of the shares of the heat and of the medians.", "Wavevectors q are in the reciprocal axes of the conventional cell.", "The remaining notes are on the crystal's structure and ground state.", "In a compound of low-spin Fe, Co or Ni without moments, the gap in r²SCAN+U can be too wide as well as too narrow."], "structure": {"cell": {"a": 10.174, "c": 10.949}, "sites": [["Ba", "18e", 0.3665, 0, 0.25], ["Co", "6b", 0, 0, 0], ["Sc", "6a", 0, 0, 0.25], ["O", "36f", 0.0173, 0.159, 0.3858]], "relaxed_in": "r²SCAN+U (U = 2.3 eV on Co)", "starting_structure": "a guess, made by putting other elements into another crystal's structure, and relaxing or resizing it with learned potentials"}, "values": {"conductivity_W_per_m_K": 3.8, "conductivity_by_axis_W_per_m_K": {"a": 2.6, "b": 2.6, "c": 6.1}, "isotopically_pure_conductivity_W_per_m_K": 3.8, "conductivity_in_100_nm_grains_W_per_m_K": 3.1, "conductivity_by_axis_within_one_100_nm_grain_W_per_m_K": {"a": 1.9, "b": 1.9, "c": 5.4}, "frequency_below_which_heat_is_carried_in_100_nm_grains_cm-1": {"50%": 94, "90%": 317}, "percent_of_heat_by_the_lowest_three_branches_in_100_nm_grains": 46, "lattice_thermal_diffusivity_mm2_per_s": 1.4, "isochoric_heat_capacity_MJ_per_m3_K": 2.65, "heat_carriers": {"median_free_path_nm": 11, "median_speed_km_per_s": 2.9, "median_lifetime_ps": 4.6, "percent_of_heat_capacity_that_carries_half_the_heat": 1.5}, "heat_carriers_along_the_best_direction": {"median_speed_km_per_s": 2.8, "median_lifetime_ps": 1.1, "percent_of_heat_capacity_that_carries_half_the_heat": 2.1}, "heat_carriers_along_the_worst_direction": {"median_speed_km_per_s": 2.2, "median_lifetime_ps": 8.2, "percent_of_heat_capacity_that_carries_half_the_heat": 0.25}, "frequency_below_which_heat_is_carried_cm-1": {"50%": 71, "90%": 314}, "percent_of_heat_by_frequency_cm-1": {"0 to 50": 35, "50 to 100": 25, "100 to 150": 8, "150 to 200": 7, "200 to 250": 9, "250 to 300": 2, "300 to 350": 9, "over 350": 4}, "percent_of_heat_by_branch": {"1": 18, "2": 21, "3": 16, "4": 2, "5": 1, "6": 0, "7 to 66": 41}, "modes_that_carry_the_most_heat": [{"branch": 3, "at": "q = (1/5, 0, 0)", "equivalent_wavevectors": 6, "frequency_cm-1": 43, "speed_km_per_s": 5.5, "lifetime_ps": 18, "percent_of_heat": 6.6}, {"branch": 2, "at": "q = (1/5, 0, 0)", "equivalent_wavevectors": 6, "frequency_cm-1": 22, "speed_km_per_s": 3.0, "lifetime_ps": 33, "percent_of_heat": 3.5}, {"branch": 1, "at": "q = (1/5, 0, 0)", "equivalent_wavevectors": 6, "frequency_cm-1": 22, "speed_km_per_s": 2.8, "lifetime_ps": 32, "percent_of_heat": 3.0}, {"branch": 2, "at": "q = (1/5, 0, 1/5)", "equivalent_wavevectors": 6, "frequency_cm-1": 35, "speed_km_per_s": 3.4, "lifetime_ps": 19, "percent_of_heat": 2.1}, {"branch": 2, "at": "q = (0, 1/5, 1/5)", "equivalent_wavevectors": 6, "frequency_cm-1": 35, "speed_km_per_s": 3.4, "lifetime_ps": 19, "percent_of_heat": 2.1}, {"branch": 3, "at": "q = (1/5, 0, 1/5)", "equivalent_wavevectors": 6, "frequency_cm-1": 53, "speed_km_per_s": 5.0, "lifetime_ps": 8.0, "percent_of_heat": 1.9}, {"branch": 3, "at": "q = (0, 1/5, 1/5)", "equivalent_wavevectors": 6, "frequency_cm-1": 52, "speed_km_per_s": 5.0, "lifetime_ps": 8.0, "percent_of_heat": 1.9}, {"branch": 1, "at": "q = (0, 1/5, 1/5)", "equivalent_wavevectors": 6, "frequency_cm-1": 29, "speed_km_per_s": 2.9, "lifetime_ps": 21, "percent_of_heat": 1.8}], "heat_capacity_weighted_anharmonic_linewidth_percent_of_frequency": 3.7, "cubic_forces_at_classical_thermal_displacements_percent_of_harmonic": 19, "four_phonon_percent_of_heat_carrying_phonons_scattering": 8, "tunnelling_percent_of_conductivity": 14}, "ground_state": {"method": "r²SCAN+U", "program": "dft", "energy_above_hull_meV_per_atom": 0, "magnetic_order": "none"}, "notes_on_the_results": {"notes": ["The conductivity would be 9% higher without four-phonon scattering, and unchanged in the relaxation-time approximation.", "Our own correction for the longest sound waves, which phono3py's mesh samples poorly, gives 11% of the conductivity.", "The grains' walls are taken to scatter every phonon. The conductivity in grains includes 0.52 W/(m K) of tunnelling, which was calculated again with the walls' scattering added to the modes' widths. The values by axis within one grain include tunnelling.", "Tunnelling isn't calculated again for the mean values without four-phonon scattering and with one isotope of each element, but is held at 0.52 W/(m K).", "By the fitted force constants, the lowest optical mode at Γ is 85 cm⁻¹, moving the atoms mostly along c, with 99% of its kinetic energy on Ba; and the lowest mode of the waves that double the cell, at q = (1/2, 0, 1/2), is 65 cm⁻¹, moving the atoms mostly perpendicular to c, with 81% of its kinetic energy on Ba. A mode can be low because its atoms are heavy, so these shares needn't show which atom is held most loosely.", "A separate calculation of its harmonic spectrum, by frozen waves, found no imaginary mode at its own wavevectors."]}, "run_times": {"this_property": ["Drawing of randomly displaced supercells: 2 s on 4 vCPUs (AMD EPYC).", "r²SCAN+U single point, 68 runs: from 8 s (66 atoms, 4 k-points) to 42 s (110 atoms, 2×2×2 k-mesh) on 16 vCPUs (AMD EPYC), summing to 20 min.", "r²SCAN+U DFPT permittivity and Born charges with their ground state (22 atoms, 54 k-points, further k-points of its own for the field's response): 24 s on 16 vCPUs (AMD EPYC).", "phono3py and FourPhonon, phonon Boltzmann transport with three-phonon scattering and randomly sampled four-phonon processes, after a fit of force constants to given forces (22 atoms, 375 three-phonon q-points): 4.8 min on 16 vCPUs (AMD EPYC).", "Together these used 6.7 vCPU-hours."]}}